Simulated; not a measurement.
{"material": "amorphous Hf₅₇Zr₄₃ oxide", "family": "amorphous high-κ oxides", "design": {"base": "Hf", "second": "Zr", "second_percent": 43, "third": null, "third_percent": 0, "fourth": null, "fourth_percent": 0, "nitrogen": 0}, "nominal_atomic_percent": {"Hf": 19.0, "O": 66.67, "Zr": 14.33}, "method": "The learned potential PET-MAD-S 1.6 cooled 6 melts of about 100 atoms (starting temperature 4000 to 4500 K) at 88 to 99 K/ps, with its pressure corrected to DFT's, to 45% of their starting temperature, and then to 300 K in a few ps. r²SCAN+rVV10 then relaxed each glass's atoms and volume at 0 K. Springs kept the hot anions from pairing. So fast a quench leaves more disorder than a real glass has, and the composition may really crystallise or unmix. VASP then calculated the cells in r²SCAN+rVV10 at one k-point, without spin. A cell counts as relaxed if no force is over 0.15 eV/Å. A learned potential proposes how the ions follow a strain or a field, and directions in which it slides are pinned. That can leave one cell's modulus a fifth too high. The moduli are Voigt's averages, an upper bound. Neighbours are counted within 1.32 times the cation's usual distance to its three nearest anions, and their means are over the cations. The mean bond length averages each kind of bond's median. The formation energy is from the elements' crystals and molecules, whose runs had their own cutoff and k-meshes, with no correction. The electrons' responses are plain r²SCAN's. The spectrum is of independent electrons on a finer mesh, with the empty bands raised by HSE06's shift. Tauc's line is fitted where α is 30,000 to 200,000 per cm, and no gap is given where it ends well below the cells' lowest transitions. The index is at 633 nm, from ε∞ in a finite field, with that spectrum's dispersion.", "check_against_measurements": {"summary": "Against measurements on dense films and bulk glasses of oxides and oxynitrides, this method's mean error, and its root-mean-square error in a change, were: density 1% low and 5% (45 cases); Young's modulus 18% low and 21% (29 cases); index 1% high and 3% (34 cases); dielectric constant κ 3% low and 37% (76 cases); Tauc gap 13% low and 23% (31 cases, and 1 with no value). Over amorphous materials of all sorts, they were 1% high and 2% for 50 bond lengths, and 1% high and 13% for 53 coordination numbers. No formation energy or thermal conductivity was compared.", "properties": {"density": {"bar": "met", "least_change_taken_as_resolved": "12%"}, "Young's modulus": {"bar": "missed, with an error in a change of 21% (23% among films), against a bar of 11% and 64% for predicting no change", "least_change_taken_as_resolved": "26%"}, "refractive index": {"bar": "missed, with an error in a change of 4.1% among films, against a bar of 3.5% and 19% for predicting no change", "least_change_taken_as_resolved": "7%"}, "dielectric constant κ": {"bar": "missed, with an error in a change of 37% (45% among films), against a bar of 15% and 90% for predicting no change", "least_change_taken_as_resolved": "57%"}, "Tauc gap": {"bar": "missed, with an error in a change of 23%, against a bar of 9% and 39% for predicting no change", "least_change_taken_as_resolved": "26%"}, "mean bond length": {"bar": "missed, with an error in a change of 2.7% among films, against a bar of 2% and 22% for predicting no change", "least_change_taken_as_resolved": "4%"}, "mean coordination number": {"bar": "missed, with an error in a change of 13% (15% among films), against a bar of 10% and 69% for predicting no change", "least_change_taken_as_resolved": "17%"}}}, "known_limit": "In the comparison with measurements, five of nine films with much La or Zr had a calculated κ of 1.6 to 1.8 times the measured one, though two of LaLuO₃ had a third too little. So a rise in κ that comes from adding either may not be real.", "density_g_per_cm3": {"mean": 7.845, "standard_error": 0.127, "cells": 6}, "youngs_modulus_gpa": {"mean": 153.495, "standard_error": 7.787, "cells": 5}, "refractive_index": {"mean": 2.161, "standard_error": 0.02, "cells": 4}, "static_dielectric_constant": {"mean": 22.416, "standard_error": 1.775, "cells": 4}, "tauc_gap_ev": {"mean": 5.177, "standard_error": 0.076, "cells": 4}, "mean_coordination": {"mean": 6.59, "standard_error": 0.073, "cells": 6}, "mean_bond_length_angstrom": {"mean": 2.121, "standard_error": 0.005, "cells": 6}, "formation_energy_ev_per_atom": {"mean": -3.705, "standard_error": 0.006, "cells": 6}, "reuss_lower_bound_on_youngs_modulus_gpa": 141.539, "neighbours": {"Hf": {"O": {"number": 6.535, "median_distance_angstrom": 2.106}}, "O": {"Hf": {"number": 1.862, "median_distance_angstrom": 2.106}, "Zr": {"number": 1.432, "median_distance_angstrom": 2.141}}, "Zr": {"O": {"number": 6.663, "median_distance_angstrom": 2.141}}}, "spectrum": {"note": "Near and below the gap it includes the defect states that so fast a quench leaves.", "photon_energy_ev": [4.2, 4.7, 5.2, 5.7, 6.2, 6.7, 7.2, 7.7, 8.2], "epsilon_2": [0.0, 0.003, 0.051, 0.4, 1.369, 2.844, 4.246, 5.299, 5.82]}, "notes_on_the_results": {"remarks": ["Cell 6 gave no elastic constants. They came out unstable, which this method's noise can cause.", "HSE06's highest filled and lowest empty levels at Γ, which may be a defect's, lie 5.23, 5.10, 4.61, 4.75 eV apart in the cells. It puts the six levels on each side of the gap 1.13 eV further apart, on average, than r²SCAN does.", "Tauc's line is fitted to the cells' mean r²SCAN spectrum of independent electrons, raised by that much, where α is 30,000 to 200,000 cm⁻¹. α first reaches 10,000 cm⁻¹ at 5.30 eV and 100,000 cm⁻¹ at 6.05 eV.", "The cells' own indices are 2.148, 2.129, 2.145, 2.219, and those cells' mean density is 7.951 g/cm³."]}, "run_times": ["melt and quench on the learned potential PET-MAD-S 1.6, 6 runs (99 to 102 atoms): 3,828 to 8,744 s each on 4 vCPUs (AMD EPYC, Intel Xeon).", "r²SCAN+rVV10 relaxation in VASP, 6 runs (99 to 102 atoms): 273 to 552 s each on 16 vCPUs (AMD EPYC, Intel Xeon).", "r²SCAN response to a field in VASP, 4 runs (99 to 102 atoms): 1,158 to 2,438 s each on 16 vCPUs (AMD EPYC, Intel Xeon).", "r²SCAN+rVV10 force constants in VASP, 4 runs (99 to 102 atoms): 473 to 566 s each on 16 vCPUs (AMD EPYC, Intel Xeon).", "r²SCAN+rVV10 elastic constants in VASP, 5 runs (99 to 102 atoms): 878 to 1,605 s each on 16 vCPUs (AMD EPYC, Intel Xeon).", "HSE06 levels in VASP, 4 runs (99 to 102 atoms): 222 to 438 s each on 16 vCPUs (AMD EPYC).", "r²SCAN optical spectrum in VASP, 4 runs (99 to 102 atoms): 551 to 805 s each on 16 vCPUs (AMD EPYC, Intel Xeon).", "r²SCAN+rVV10 elastic constants in VASP, with no result: 1,509 s on 16 vCPUs (AMD EPYC)."]}